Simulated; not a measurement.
{"formula": "P3N3Br3F3", "space_group": "Cmc2_1", "property": "Bader charges", "method": {"name": "r²SCAN+rVV10, with Bader's analysis of the density", "program": "our DFT code", "known_error": "In our tests on over 100 crystals, our DFT code's and VASP's mean charges of an element differed by 0.01 e in the median, and by about 0.3 e at most, in perchlorates, where our DFT code's match a calculation with all the electrons."}, "notes": ["A Bader charge is not an oxidation state: in a salt it's usually smaller, and in an alloy it also counts how the atoms share the space.", "Our own script averages the atoms' charges, and gives any maximum of the density on a bond between two like atoms of a non-metal or metalloid to those atoms.", "The remaining notes are on the crystal's structure and ground state.", "In a crystal of molecules, the gap in r²SCAN+rVV10 was typically 35 to 45% narrower than by G₀W₀ in our tests."], "structure": {"cell": {"a": 12.304, "b": 9.885, "c": 7.771}, "sites": [["P", "4a", 0, 0.1591, 0], ["P", "8b", 0.112, 0.2985, 0.2485], ["N", "4a", 0, 0.346, 0.3283], ["N", "8b", 0.1098, 0.191, 0.0973], ["Br", "4a", 0, 0.2457, 0.7442], ["Br", "8b", 0.2127, 0.4693, 0.1812], ["F", "4a", 0, 0.0065, 0.9555], ["F", "8b", 0.1803, 0.2364, 0.3957]], "relaxed_in": "r²SCAN+rVV10", "starting_structure": "a measured one from the Crystallography Open Database"}, "values": {"mean_charges_e": {"P": 3.28, "N": -2.13, "Br": -0.32, "F": -0.83}, "mean_basin_volumes_Å3": {"P": 4.9, "N": 19.4, "Br": 37.4, "F": 16.6}}, "ground_state": {"method": "r²SCAN+rVV10", "program": "our DFT code", "energy_above_hull_meV_per_atom": 29, "magnetic_order": "none"}, "notes_on_the_results": {"notes": ["The remaining notes are on the crystal's structure and ground state.", "Its volume ends 7% smaller than in the measured structure from which it began. The calculation leaves out thermal and zero-point expansion."]}, "run_times": {"this_property": ["Our DFT code, r²SCAN+rVV10 single point with Bader charges (24 atoms, 105 k-points): 31 s on 16 vCPUs (AMD EPYC)."]}}